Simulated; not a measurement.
{"material": "amorphous Nb₀.₉Si₀.₁O₂.₄₅ on monolayer MoS₂", "family": "amorphous insulators on monolayer channels", "design": {"channel": "MoS2", "host": "Nb", "guest": "Si", "share": 0.1, "nitrogen": 0}, "what": "one periodic stack of amorphous Nb₀.₉Si₀.₁O₂.₄₅ and monolayer MoS₂, with two interfaces", "formula": "Mo12Nb28H8O80S24Si3", "method": "A stack is periodic, with one perfect trigonal prismatic sheet of 12 formula units between the two faces of a film of the insulator. The film was melted and quenched alone by the learned potential PET-MAD, with every mass set to 25 u, and four hydrogens on each face, which extra anions balance (two H₂O in an oxide). Restraints kept it within 21 Å, the anions apart, and each hydrogen on an anion near its face. That potential, with D3's dispersion, laid the sheet on the film and set the stack's height. Then r²SCAN+rVV10 relaxed its atoms for up to about eight steps at Γ, and r²SCAN at one other k-point lined up the sheet and the film's middle by the potentials at their atoms. The insulator's edges are medians over 6 cells of the glass alone, which PET-MAD quenched and r²SCAN relaxed. They are from PBE0 with 1/ε∞ of exact exchange, in one snapshot of PET-MAD's zero-point and 300 K vibrations. The sheet is cut from the 2H crystal, as r²SCAN+rVV10 relaxes that. Its edges are the free sheet's in HSE06, each moved as spin–orbit coupling moves r²SCAN's. The code is our DFT code, but for the crystal, the spin–orbit shifts and the glass's ε∞, which are VASP's.", "check_against_measurements": {"summary": "This method failed its check, against 20 barriers for holes by photoemission on MoS₂ and WS₂ of one or more layers. A change of insulator was 1.31 eV off (root mean square), where 0.5 was allowed and predicting no change gives 1.28. The values were 1.0 eV off, and the worst, one each of TiO₂ and ZnO, 2.5 eV. Three changes of channel on silica were 0.95 eV off, against 0.57. Six conduction edges by internal photoemission were from 0.4 eV too low to 1.4 eV too high. These figures are from before hydrogen was tethered to the anions in the melt. The channel's gap, which the barrier for electrons subtracts, is unchecked, as are the density, the permittivity and the bonds.", "properties": {}}, "caveats": ["The barriers rest on the dipoles of the film's faces, which the potential and the assumed amount of hydrogen set, and the standard errors leave that out. The potential feels no long-range field, and nothing keeps a film unpolarised. So a stack's barriers are for the film's middle, between faces whose own can differ by 2 eV. An insulator that is grown on a sheet may meet it quite differently, and its screening of the sheet's gap isn't included.", "A stack has a gap if r²SCAN gives it over 0.3 eV at its one k-point. The others are averaged in, and the mean is unsound if they are the majority.", "By our own rule, a cell is partly crystallised if its cations' strongest Bragg peak is over half a perfect crystal's. Glassy ones have 0.15 to 0.4 of it, and some lie between.", "The hybrid's gaps of these glasses can miss those of real films by about 2 eV either way. Silica's is 9.9 eV against a measured 8.9 (Afanas'ev and Stesmans, 2000).", "The quick quench leaves defects in some films, such as molecules of water, or silicon with under four anions."], "this_stack": {"electron_barrier_ev": 0.131, "hole_barrier_ev": 3.002, "r2scan_gap_at_one_k_point_ev": 1.491}, "mean_of_all_stacks": {"electron_barrier_ev": 0.365, "hole_barrier_ev": 2.767, "percent_with_a_gap": 100.0}, "partly_crystallised": false, "strongest_bragg_peak_of_the_cations": 0.397, "closest_pair_across_without_hydrogen": {"atoms": "S–O", "angstrom": 2.98}, "hydrogens_on_no_anion": 0, "oxygens_with_two_or_more_hydrogens": 2, "silicons_with_under_four_anions": 0, "quench_ps": 14.4, "structure_from_learned_potential": {"lattice_angstrom": [[11.0, 0.0, 0.0], [-5.5, 9.526, 0.0], [0.0, 0.0, 26.022]], "sites_fractional": [["Mo", 0.1736, 0.6726, 0.0508], ["S", 0.84, 0.3388, 0.9924], ["S", 0.8399, 0.3406, 0.1116], ["Mo", 0.3385, 0.0054, 0.0522], ["S", 0.0064, 0.673, 0.9911], ["S", 0.009, 0.6739, 0.1101], ["Mo", 0.1714, 0.1728, 0.0526], ["S", 0.8387, 0.84, 0.9919], ["S", 0.8399, 0.8399, 0.1114], ["Mo", 0.3384, 0.5062, 0.0524], ["S", 0.0059, 0.1727, 0.9924], ["S", 0.0047, 0.1731, 0.112], ["Mo", 0.5059, 0.8395, 0.0518], ["S", 0.1729, 0.505, 0.9918], ["S", 0.172, 0.507, 0.1115], ["Mo", 0.5041, 0.3385, 0.0525], ["S", 0.1733, 0.008, 0.9922], ["S", 0.1714, 0.0053, 0.1118], ["Mo", 0.6722, 0.6737, 0.0518], ["S", 0.3373, 0.3396, 0.9935], ["S", 0.3383, 0.3398, 0.1124], ["Mo", 0.8392, 0.0065, 0.0519], ["S", 0.505, 0.6725, 0.9922], ["S", 0.506, 0.6737, 0.1117], ["Mo", 0.6724, 0.1724, 0.0523], ["S", 0.3404, 0.8405, 0.9917], ["S", 0.3387, 0.8383, 0.1113], ["Mo", 0.8405, 0.5065, 0.0514], ["S", 0.5045, 0.172, 0.993], ["S", 0.5055, 0.1725, 0.1122], ["Mo", 0.0063, 0.8396, 0.0512], ["S", 0.6713, 0.5057, 0.9925], ["S", 0.6731, 0.5069, 0.1111], ["Mo", 0.0065, 0.3394, 0.052], ["S", 0.6725, 0.0064, 0.9923], ["S", 0.6724, 0.0058, 0.1118], ["O", 0.9323, 0.9802, 0.5564], ["Si", 0.1612, 0.3337, 0.6221], ["Nb", 0.6168, 0.7474, 0.695], ["Nb", 0.351, 0.1228, 0.6093], ["O", 0.1536, 0.1356, 0.7531], ["Nb", 0.4429, 0.1207, 0.3613], ["O", 0.6894, 0.018, 0.5823], ["O", 0.0341, 0.2228, 0.5001], ["O", 0.6824, 0.5626, 0.3566], ["Nb", 0.6445, 0.1382, 0.5383], ["O", 0.3264, 0.6102, 0.5015], ["O", 0.9053, 0.7367, 0.8324], ["O", 0.4299, 0.6493, 0.7328], ["Nb", 0.7553, 0.6011, 0.7963], ["O", 0.4347, 0.964, 0.7027], ["O", 0.9142, 0.6108, 0.7431], ["O", 0.6339, 0.0247, 0.4798], ["O", 0.7451, 0.2887, 0.5844], ["O", 0.7095, 0.1488, 0.2352], ["Nb", 0.2956, 0.342, 0.3919], ["Nb", 0.2975, 0.6072, 0.7815], ["O", 0.6101, 0.7878, 0.5274], ["Nb", 0.77, 0.7504, 0.377], ["O", 0.7327, 0.4907, 0.6474], ["O", 0.1437, 0.3745, 0.4144], ["O", 0.9656, 0.8087, 0.3836], ["O", 0.1326, 0.8403, 0.2732], ["Nb", 0.3979, 0.4176, 0.8345], ["O", 0.9717, 0.7421, 0.6353], ["O", 0.3548, 0.0852, 0.3032], ["Nb", 0.0263, 0.1803, 0.798], ["Nb", 0.5077, 0.6567, 0.4788], ["O", 0.5266, 0.8, 0.6347], ["O", 0.6664, 0.4144, 0.4368], ["O", 0.8803, 0.6219, 0.2114], ["O", 0.9219, 0.019, 0.824], ["O", 0.2717, 0.7685, 0.7843], ["Nb", 0.9177, 0.5702, 0.6716], ["Nb", 0.2372, 0.8545, 0.7106], ["O", 0.737, 0.1491, 0.6712], ["O", 0.3666, 0.5773, 0.8451], ["O", 0.7411, 0.6923, 0.5764], ["O", 0.2242, 0.9356, 0.6473], ["Nb", 0.9387, 0.4407, 0.7888], ["O", 0.9032, 0.5579, 0.3206], ["O", 0.7832, 0.8612, 0.6521], ["O", 0.1459, 0.1346, 0.3781], ["O", 0.1158, 0.5006, 0.7556], ["O", 0.9459, 0.1843, 0.7318], ["O", 0.2229, 0.7169, 0.5681], ["O", 0.0694, 0.979, 0.4733], ["Nb", 0.9664, 0.3133, 0.4443], ["O", 0.934, 0.2913, 0.8222], ["Nb", 0.1044, 0.7828, 0.8228], ["O", 0.6405, 0.2957, 0.8908], ["O", 0.7043, 0.6769, 0.7405], ["O", 0.6355, 0.9125, 0.7191], ["O", 0.4483, 0.4761, 0.4373], ["O", 0.3, 0.2429, 0.4941], ["O", 0.9725, 0.5102, 0.6077], ["O", 0.1901, 0.8833, 0.875], ["O", 0.8135, 0.2851, 0.498], ["Nb", 0.7594, 0.4395, 0.3723], ["O", 0.1428, 0.6792, 0.6845], ["Nb", 0.9426, 0.7066, 0.276], ["Nb", 0.3055, 0.2828, 0.7256], ["O", 0.2036, 0.9936, 0.5582], ["Nb", 0.8709, 0.4524, 0.5449], ["O", 0.7057, 0.4602, 0.5314], ["Si", 0.2028, 0.5702, 0.5426], ["O", 0.7313, 0.896, 0.3637], ["O", 0.4199, 0.3191, 0.8889], ["O", 0.3663, 0.192, 0.6775], ["O", 0.9073, 0.4229, 0.4063], ["O", 0.2531, 0.3712, 0.6739], ["O", 0.2573, 0.3941, 0.778], ["Nb", 0.575, 0.9798, 0.657], ["O", 0.0377, 0.583, 0.8378], ["Si", 0.8991, 0.2486, 0.6859], ["O", 0.7062, 0.7167, 0.4426], ["O", 0.2844, 0.9632, 0.4015], ["O", 0.8467, 0.1429, 0.4152], ["O", 0.2142, 0.4683, 0.585], ["O", 0.8944, 0.3874, 0.7073], ["Nb", 0.1036, 0.7941, 0.5805], ["Nb", 0.1232, 0.9743, 0.4077], ["O", 0.485, 0.0619, 0.6014], ["O", 0.1827, 0.2592, 0.8555], ["Nb", 0.6104, 0.514, 0.5981], ["O", 0.5124, 0.507, 0.5276], ["Nb", 0.5182, 0.3597, 0.4854], ["O", 0.4559, 0.3502, 0.7747], ["O", 0.1406, 0.8956, 0.7605], ["O", 0.5187, 0.1896, 0.5053], ["O", 0.5095, 0.7819, 0.4269], ["O", 0.639, 0.2773, 0.3397], ["O", 0.1818, 0.2095, 0.5943], ["O", 0.9761, 0.6803, 0.5337], ["O", 0.0545, 0.4872, 0.5098], ["O", 0.9977, 0.2738, 0.6362], ["Nb", 0.6475, 0.9701, 0.4117], ["O", 0.4155, 0.2464, 0.4041], ["Nb", 0.122, 0.133, 0.5235], ["O", 0.5337, 0.5684, 0.6487], ["O", 0.837, 0.7798, 0.2945], ["O", 0.7552, 0.4257, 0.8043], ["O", 0.4683, 0.3057, 0.587], ["O", 0.6013, 0.5577, 0.8381], ["O", 0.3392, 0.4149, 0.3324], ["Nb", 0.7571, 0.8764, 0.5814], ["O", 0.5483, 0.0205, 0.3697], ["H", 0.715, 0.0775, 0.2547], ["H", 0.7925, 0.5822, 0.1932], ["H", 0.2152, 0.9335, 0.2795], ["H", 0.6829, 0.1961, 0.26], ["H", 0.7172, 0.3467, 0.9143], ["H", 0.5091, 0.3154, 0.8936], ["H", 0.1763, 0.1996, 0.8838], ["H", 0.6798, 0.3324, 0.8566]]}, "structure_after_r2scan": {"lattice_angstrom": [[11.0, 0.0, 0.0], [-5.5, 9.526, 0.0], [0.0, 0.0, 26.022]], "sites_fractional": [["Mo", 0.1651, 0.7248, 0.0443], ["S", 0.8305, 0.3904, 0.9851], ["S", 0.8326, 0.3927, 0.1051], ["Mo", 0.3308, 0.0571, 0.0455], ["S", 0.998, 0.7241, 0.9839], ["S", 0.9994, 0.7262, 0.1037], ["Mo", 0.1645, 0.2246, 0.0452], ["S", 0.8302, 0.8911, 0.9844], ["S", 0.832, 0.8908, 0.1046], ["Mo", 0.3311, 0.5581, 0.0455], ["S", 0.9977, 0.2241, 0.985], ["S", 0.9977, 0.2247, 0.105], ["Mo", 0.4981, 0.8911, 0.0455], ["S", 0.1652, 0.5575, 0.9847], ["S", 0.164, 0.5585, 0.105], ["Mo", 0.4973, 0.3907, 0.0458], ["S", 0.1659, 0.0591, 0.9846], ["S", 0.1631, 0.0566, 0.1049], ["Mo", 0.6647, 0.7244, 0.0449], ["S", 0.3314, 0.3923, 0.9858], ["S", 0.3304, 0.391, 0.1056], ["Mo", 0.8311, 0.0575, 0.0451], ["S", 0.4976, 0.7245, 0.9852], ["S", 0.4986, 0.7245, 0.1053], ["Mo", 0.6647, 0.2243, 0.0461], ["S", 0.333, 0.8921, 0.985], ["S", 0.3304, 0.89, 0.1052], ["Mo", 0.8318, 0.5583, 0.0445], ["S", 0.4977, 0.2238, 0.9871], ["S", 0.4971, 0.2236, 0.1061], ["Mo", 0.998, 0.8914, 0.0439], ["S", 0.6632, 0.5566, 0.985], ["S", 0.6654, 0.5581, 0.1048], ["Mo", 0.9982, 0.3913, 0.0449], ["S", 0.6643, 0.0578, 0.9856], ["S", 0.6651, 0.0574, 0.1057], ["O", 0.9403, 0.9676, 0.5601], ["Si", 0.1685, 0.3209, 0.6252], ["Nb", 0.6155, 0.733, 0.6978], ["Nb", 0.3545, 0.1055, 0.6121], ["O", 0.1527, 0.1217, 0.7599], ["Nb", 0.447, 0.1007, 0.3672], ["O", 0.6933, 0.0012, 0.5849], ["O", 0.0363, 0.2075, 0.5029], ["O", 0.687, 0.542, 0.36], ["Nb", 0.6518, 0.1221, 0.5413], ["O", 0.3323, 0.5923, 0.5033], ["O", 0.9086, 0.7275, 0.8328], ["O", 0.4347, 0.6425, 0.7367], ["Nb", 0.7586, 0.5893, 0.798], ["O", 0.4407, 0.9528, 0.7059], ["O", 0.9166, 0.5984, 0.745], ["O", 0.6402, 0.0087, 0.4816], ["O", 0.7511, 0.272, 0.587], ["O", 0.6906, 0.2326, 0.2312], ["Nb", 0.2992, 0.3218, 0.3958], ["Nb", 0.3008, 0.5937, 0.786], ["O", 0.6163, 0.7713, 0.5296], ["Nb", 0.7791, 0.7322, 0.3799], ["O", 0.7381, 0.4763, 0.6497], ["O", 0.1493, 0.3574, 0.4173], ["O", 0.9728, 0.7859, 0.3878], ["O", 0.1342, 0.8108, 0.2724], ["Nb", 0.4021, 0.4023, 0.8367], ["O", 0.9782, 0.7271, 0.637], ["O", 0.3519, 0.0643, 0.311], ["Nb", 0.0212, 0.1634, 0.8032], ["Nb", 0.5139, 0.6384, 0.4811], ["O", 0.5239, 0.7851, 0.6389], ["O", 0.6747, 0.3991, 0.4398], ["O", 0.8761, 0.5992, 0.2096], ["O", 0.912, 0.0036, 0.8288], ["O", 0.2727, 0.7559, 0.7854], ["Nb", 0.9233, 0.5564, 0.6744], ["Nb", 0.2424, 0.8358, 0.7124], ["O", 0.7439, 0.1362, 0.6731], ["O", 0.3665, 0.5616, 0.8488], ["O", 0.7497, 0.6772, 0.5786], ["O", 0.2341, 0.9106, 0.6464], ["Nb", 0.9412, 0.4278, 0.7922], ["O", 0.9027, 0.5323, 0.3196], ["O", 0.784, 0.8478, 0.6538], ["O", 0.1538, 0.1135, 0.3828], ["O", 0.1191, 0.4841, 0.7606], ["O", 0.9483, 0.1704, 0.7355], ["O", 0.2294, 0.7026, 0.5689], ["O", 0.0702, 0.9609, 0.4773], ["Nb", 0.9721, 0.2992, 0.4469], ["O", 0.9307, 0.2772, 0.8262], ["Nb", 0.1087, 0.7756, 0.8228], ["O", 0.6114, 0.2389, 0.8806], ["O", 0.7043, 0.6591, 0.7412], ["O", 0.6438, 0.9013, 0.7219], ["O", 0.454, 0.4609, 0.4391], ["O", 0.3037, 0.2281, 0.4963], ["O", 0.9787, 0.4958, 0.6097], ["O", 0.1962, 0.885, 0.8725], ["O", 0.8183, 0.2695, 0.5005], ["Nb", 0.7672, 0.4235, 0.3742], ["O", 0.1449, 0.6586, 0.6874], ["Nb", 0.9427, 0.6797, 0.2744], ["Nb", 0.3047, 0.2628, 0.7296], ["O", 0.2082, 0.98, 0.5605], ["Nb", 0.8786, 0.4392, 0.5473], ["O", 0.7092, 0.4405, 0.5349], ["Si", 0.2094, 0.5551, 0.5447], ["O", 0.745, 0.881, 0.3681], ["O", 0.4117, 0.2882, 0.8871], ["O", 0.3544, 0.1631, 0.6806], ["O", 0.9169, 0.414, 0.4103], ["O", 0.2592, 0.3566, 0.6773], ["O", 0.2713, 0.3881, 0.7789], ["Nb", 0.5797, 0.9676, 0.66], ["O", 0.042, 0.5748, 0.8391], ["Si", 0.9051, 0.2358, 0.689], ["O", 0.7139, 0.6986, 0.4454], ["O", 0.2926, 0.9462, 0.41], ["O", 0.8529, 0.13, 0.4175], ["O", 0.2213, 0.4552, 0.5879], ["O", 0.8996, 0.3745, 0.7105], ["Nb", 0.1091, 0.7788, 0.5817], ["Nb", 0.1287, 0.9526, 0.4127], ["O", 0.4918, 0.0479, 0.6046], ["O", 0.1783, 0.251, 0.8579], ["Nb", 0.6161, 0.4988, 0.6006], ["O", 0.52, 0.4903, 0.5294], ["Nb", 0.5257, 0.3415, 0.4871], ["O", 0.4565, 0.327, 0.7775], ["O", 0.1417, 0.8813, 0.7586], ["O", 0.5218, 0.1723, 0.5094], ["O", 0.5175, 0.7642, 0.4286], ["O", 0.64, 0.2591, 0.3443], ["O", 0.1866, 0.1962, 0.5966], ["O", 0.979, 0.6626, 0.5354], ["O", 0.0606, 0.4711, 0.5122], ["O", 0.0051, 0.2622, 0.6396], ["Nb", 0.6542, 0.9526, 0.4142], ["O", 0.425, 0.2301, 0.4105], ["Nb", 0.1265, 0.1192, 0.526], ["O", 0.539, 0.5568, 0.6497], ["O", 0.8418, 0.7533, 0.2978], ["O", 0.7585, 0.4151, 0.8074], ["O", 0.4729, 0.2908, 0.5922], ["O", 0.6016, 0.542, 0.8395], ["O", 0.3428, 0.3888, 0.3357], ["Nb", 0.7641, 0.8604, 0.5834], ["O", 0.5528, 0.0001, 0.3721], ["H", 0.7029, 0.1514, 0.2288], ["H", 0.7853, 0.5249, 0.198], ["H", 0.2097, 0.9056, 0.2805], ["H", 0.6598, 0.2299, 0.2662], ["H", 0.6785, 0.2727, 0.9085], ["H", 0.4941, 0.2682, 0.887], ["H", 0.1754, 0.196, 0.8875], ["H", 0.664, 0.2969, 0.8508]]}, "definitions": "The barrier for holes is the channel's valence edge less the insulator's, and that for electrons is the insulator's conduction edge less the channel's. By our own rule, the glass's valence edge passes over one filled level for every 20 anions, which in oxides usually puts it 0.2 to 0.7 eV under the highest, and with nitrogen can put it further. Its conduction edge passes over up to as many empty levels that are spread over fewer than ten atoms.", "run_times": ["r²SCAN and HSE06 on the channel in our DFT code, 2 runs (3 to 12 atoms): 8 to 30 s each on 16 vCPUs (AMD EPYC, Intel Xeon).", "melt, quench and vibrations of the glass with PET-MAD, 6 runs (100 atoms): 766 to 1,734 s each on 4 vCPUs (AMD EPYC, Intel Xeon).", "r²SCAN relaxation of the glass in our DFT code, 6 runs (100 atoms): 225 to 1,044 s each on 16 vCPUs (AMD EPYC, Intel Xeon).", "levels of the glass in our DFT code, once with HSE06 and twice with dielectric-dependent PBE0, 6 runs (100 atoms): 267 to 774 s each on 16 vCPUs (AMD EPYC, Intel Xeon).", "melt and quench of the film with PET-MAD, 16 runs (119 atoms): 1,344 to 2,400 s each on 4 vCPUs (AMD EPYC).", "relaxation of the sheet on the film with PET-MAD and D3, 16 runs (155 atoms): 226 to 376 s each on 4 vCPUs (AMD EPYC, Intel Xeon).", "r²SCAN+rVV10 relaxation of the stack in our DFT code, 16 runs (155 atoms): 56 to 129 s each on 16 vCPUs (AMD EPYC, Intel Xeon)."]}